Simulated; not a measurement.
{"formula": "C10H8Br4CdN2", "space_group": "P2_1/c", "property": "orbital make-up of the electronic states", "method": {"name": "r²SCAN+rVV10, with Löwdin's projections of the states", "program": "our DFT code", "known_error": "In our tests on 61 crystals, our DFT code and VASP agreed within 0.05 eV on a centre and 1 point on a share nine times in ten, but another choice of orbitals often changes a share by 10 to 60% of itself, and typically moves a centre by 0.1 eV, or by 0.3 for an early metal's d and 0.7 for a metal's p."}, "notes": ["Our DFT code projects the states on free atoms' orbitals, made orthogonal by Löwdin's method, and our own script averages over energy, so counts and shares are approximate.", "A shell's centre is the mean energy of the middle 80% of its filled states, over all its element's atoms, and its marks are the means around their 10% and 90% points. Its count includes its share of the bonds, so a formally empty shell has one too.", "In our tests against measurement (in arXiv:1505.05245 and arXiv:2007.11150), r²SCAN put the d states of Zn and Cd 1.6 to 3.2 eV too high.", "Energies are from the valence-band top, and states are counted down to −12 eV, or −17 for Cd 4d. A shell may have gaps between its marks, so its centre is a mean and needn't be a level. Weight in a distant band can pull a mark far out, and the centre too.", "The shares of the highest filled and the lowest empty state are means over any states that are degenerate with them. Those within 0.3 eV can differ, since a flatter band nearby can outweigh that state.", "The rest of the states lies in shells that aren't named, such as most elements' outer s, or in no orbital, as between the atoms. Most metals' empty p shells aren't projected on, so their neighbours' counts and shares take in part of that weight.", "These states are calculated without spin–orbit coupling, which would split Br 4p.", "The remaining notes are on the crystal's structure and ground state.", "The gap in r²SCAN+rVV10 is typically 20 to 30% too narrow, by our tests."], "caution": "Some of these results are doubtful; see the notes after them.", "values": {"filled_shells": {"N 2p": {"electrons_per_atom": 3.6, "centre_eV": -4.3, "lower_mark_eV": -9.4, "upper_mark_eV": -1.1}, "H 1s": {"electrons_per_atom": 0.7, "centre_eV": -6.01, "lower_mark_eV": -10.1, "upper_mark_eV": -3.3}, "Cd 4d": {"electrons_per_atom": 10.0, "centre_eV": -6.78, "lower_mark_eV": -7.0, "upper_mark_eV": -6.2}, "C 2p": {"electrons_per_atom": 2.8, "centre_eV": -5.08, "lower_mark_eV": -9.9, "upper_mark_eV": -1.3}, "Br 4p": {"electrons_per_atom": 5.3, "centre_eV": -1.57, "lower_mark_eV": -4.4, "upper_mark_eV": -0.5}}, "shares_within_0.3_eV_of_the_valence_band_top_percent": {"Br 4p": 90, "Cd 4d": 4, "C 2p": 2, "N 2p": 2, "the rest": 1}, "shares_within_0.3_eV_of_the_conduction_band_bottom_percent": {"C 2p": 68, "N 2p": 25, "Br 4p": 1, "the rest": 6}, "shares_of_the_highest_filled_state_percent": {"Br 4p": 92, "Cd 4d": 4, "C 2p": 1, "N 2p": 1, "the rest": 1}, "shares_of_the_lowest_empty_state_percent": {"C 2p": 67, "N 2p": 26, "Br 4p": 1, "the rest": 6}}, "structure": {"cell": {"a": 3.908, "b": 14.681, "c": 11.835, "beta": 89.52}, "sites": [["N", "4e", 0.0057, 0.1578, 0.9517], ["H", "4e", -0.0077, 0.0868, 0.3708], ["H", "4e", 0.243, 0.7045, 0.2589], ["H", "4e", 0.2232, 0.632, 0.7011], ["H", "4e", 0.2356, 0.1958, 0.1011], ["Cd", "2a", 0, 0, 0], ["C", "4e", -0.0036, 0.1583, 0.3933], ["C", "4e", 0.1326, 0.7241, 0.1789], ["C", "4e", 0.1231, 0.685, 0.6471], ["C", "4e", 0.1308, 0.2205, 0.0223], ["C", "4e", 0.1296, 0.1876, 0.4953], ["Br", "4e", 0.3066, 0.1034, 0.6008], ["Br", "4e", 0.501, 0.5329, 0.3378]], "relaxed_in": "r²SCAN+rVV10", "starting_structure": "a measured one from the Crystallography Open Database"}, "ground_state": {"method": "r²SCAN+rVV10", "program": "our DFT code", "energy_above_hull_meV_per_atom": 299, "magnetic_order": "none"}, "notes_on_the_results": {"notes": ["What a shell has below the lowest energy that is counted, as in the 2s bands of N, O and F, is left out, so its count can be short. That limit may run through a band here, so the marks and centres of H 1s may depend on it."]}, "run_times": {"this_property": ["Our DFT code, r²SCAN+rVV10 single point with density of states (50 atoms, 63 k-points, 280-point k-mesh for the density of states): 2.1 min on 16 vCPUs (AMD EPYC)."]}}